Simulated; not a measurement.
{"formula": "LaY3N4", "space_group": "P2/c", "property": "effective masses", "method": {"name": "r²SCAN without spin–orbit coupling or phonons, as the bare bands' conductivity masses, averaged over each edge's carriers at 300 K", "program": "The DFT code and BoltzTraP2 26.3.1"}, "notes": ["A carrier's mass is the harmonic mean over directions.", "The distance to the next band is the least at one k-point, among the states within 0.1 eV of the edge."], "caution": "Some of these results are doubtful; see the notes after them.", "structure": {"cell": {"a": 6.129, "b": 7.083, "c": 6.119, "beta": 109.52}, "sites": [["La", "2e", 0, 0.1265, 0.25], ["Y", "2e", 0, 0.6212, 0.25], ["Y", "2f", 0.5, 0.3769, 0.25], ["Y", "2f", 0.5, 0.8692, 0.25], ["N", "4g", 0.2522, 0.3808, 0.5077], ["N", "4g", 0.2628, 0.1343, 0.9966]], "relaxed_in": "r²SCAN", "starting_structure": "a calculated one from the Alexandria database"}, "values": {"electron_mass_mₑ": 0.25, "electron_masses_by_direction_mₑ": {"along [101]": 0.19, "along b": 0.2, "along [10−1]": 0.58}, "electron_density_of_states_mass_mₑ": 0.39, "effective_density_of_conduction_states_at_300_K_per_cm3": 6.1e+18, "conduction_bottom_at": "Γ", "distance_to_the_next_conduction_band_eV": 0.0, "hole_mass_mₑ": 0.63, "hole_masses_by_direction_mₑ": {"along b": 0.58, "along [101]": 0.61, "along [10−1]": 0.7}, "hole_density_of_states_mass_mₑ": 1.8, "effective_density_of_valence_states_at_300_K_per_cm3": 5.9e+19, "valence_top_at": "Γ", "distance_to_the_next_valence_band_eV": 0.0}, "ground_state": {"method": "r²SCAN", "program": "dft", "energy_above_hull_meV_per_atom": 44, "magnetic_order": "none"}, "notes_on_the_results": {"notes": ["The gap of these bands, 0.61 eV, is well under HSE06's with spin–orbit coupling, 1.06, so a light band's mass is probably too light.", "The remaining notes are on the crystal's structure and ground state.", "At its size, the gap in r²SCAN is typically 20 to 40% too narrow, by our tests, and can be under half the real one."], "on_the_method": {"known_error": "These bands' gap is far from HSE06's, which our tests don't cover, and a light band's mass can then be off by a factor of two or more."}}, "run_times": {"this_property": ["r²SCAN single point with band energies, 6 runs (16 atoms, 90 k-points): from 9 s (bands at 63 k-points) to 43 s (bands at 320 k-points) on 16 vCPUs (AMD EPYC), summing to 2.0 min.", "BoltzTraP2, band interpolation and Boltzmann transport (16 atoms, 10 bands, 778 irreducible k-points): 44 s on 4 vCPUs (AMD EPYC).", "Together these used 34 vCPU-minutes."]}}